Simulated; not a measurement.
{"formula": "Sr3Cu4Au2", "space_group": "C2/m", "property": "electric field gradients and quadrupole couplings", "method": {"name": "r²SCAN", "program": "dft", "known_error": "These runs use's own PAW data, which differ from the ground state's."}, "notes": ["The gradients are for atoms at rest. Vzz is the tensor's principal value of largest size. A coupling is the size of eQVzz/h, for the isotope's tabulated quadrupole moment Q (Stone, IAEA, INDC(NDS)-0833, 2021). A site's number counts its element's sites in the structure's order.", "Spin–orbit coupling is left out, which can move the gradients at and beside Au. In our tests it moved some heavy elements' by next to nothing, and Bi's in Bi₂Se₃ by over half."], "values": {"sites": {"Sr1": {"Vzz_1e21_V_per_m2": -2.83, "asymmetry": 0.22, "isotope": "87Sr", "quadrupole_coupling_size_MHz": 20.9, "highest_NQR_line_MHz": 3.47}, "Sr2": {"Vzz_1e21_V_per_m2": -2.72, "asymmetry": 0.02, "isotope": "87Sr", "quadrupole_coupling_size_MHz": 20.1, "highest_NQR_line_MHz": 3.34}, "Cu1": {"Vzz_1e21_V_per_m2": 4.93, "asymmetry": 0.02, "isotope": "63Cu", "quadrupole_coupling_size_MHz": 26.2, "highest_NQR_line_MHz": 13.1}, "Cu2": {"Vzz_1e21_V_per_m2": 4.52, "asymmetry": 0.02, "isotope": "63Cu", "quadrupole_coupling_size_MHz": 24.1, "highest_NQR_line_MHz": 12.0}, "Au": {"Vzz_1e21_V_per_m2": 23.6, "asymmetry": 0.13, "Vzz_axis": "at 90° to its shortest bond (to Cu)", "isotope": "197Au", "quadrupole_coupling_size_MHz": 312, "highest_NQR_line_MHz": 157}}}, "structure": {"cell": {"a": 11.318, "b": 4.369, "c": 8.685, "beta": 103.59}, "sites": [["Sr", "2a", 0, 0, 0], ["Sr", "4i", 0.3337, 0, 0.3329], ["Cu", "4i", 0.0522, 0, 0.3947], ["Cu", "4i", 0.2736, 0, 0.9511], ["Au", "4i", 0.3873, 0, 0.7242]], "relaxed_in": "r²SCAN", "starting_structure": "a calculated one from the Alexandria database"}, "ground_state": {"method": "r²SCAN", "program": "dft", "energy_above_hull_meV_per_atom": 61, "magnetic_order": "none"}, "notes_on_the_results": {"notes": ["By Löwdin's projections in the DFT code, Au's d orbitals hold 9.72 electrons, and dxy + dx²−y² − (dxz + dyz)/2 − dz² is −0.01, with z along the axis of Vzz. These counts move charge from anions to cations, so they compare only between sites with like neighbours, and to about 0.03 electron. A positive imbalance makes Vzz more positive, but uneven p orbitals, which aren't counted, often outweigh it.", "The gradient at Au is less sure than the known error says. Those of linear gold(I) were 11 to 38% too small, and those of square-planar gold(III) up to 1.9 mm/s off, most of all where the measured one is near zero.", "At Sr1, Sr2, Cu1 and Cu2, a coarser mesh of k-points may change the gradient by up to a quarter, or by 0.04 × 10²¹ V/m² where it is small."]}, "run_times": {"this_property": ["r²SCAN single point with electric field gradients (9 atoms, 1,920 k-points): 34 s on 16 vCPUs (Intel Xeon).", "r²SCAN single point with electric field gradients on a coarser k-mesh as a check (9 atoms, 960 k-points): 2.0 min on 4 vCPUs (Intel Xeon).", "r²SCAN single point (9 atoms, 480 k-points): 19 s on 16 vCPUs (AMD EPYC).", "Together these used 22 vCPU-minutes."]}}